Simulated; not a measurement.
{"material": "rock-salt MgO, as a (001) film clamped to the lattice of TiN", "wanted": "its permittivity, soft modes and gap, as a capacitor's dielectric", "series": ["rock-salt MgO, as a (hkl) film clamped to the lattice of TiN: the film's plane changes", "rock-salt MgO, as a (001) film clamped to the lattice of an electrode: the electrode changes"], "method": "Plane-wave PAW DFT in VASP 6.6.1 (a patched build, r10), at 0 K and without spin, in a neutral periodic cell, Mg₈O₈. It has a cutoff of 600 eV, mostly the GW potentials, a correction for Pulay stress, and 32 k-points, moved a quarter of a step off Γ. The learned potential PET-MAD searched for distortions from 33 shaken starts, and PBEsol relaxed its lowest minimum. Each functional relaxed the atoms and the lattice itself, and went on downhill wherever a vibration at Γ was unstable, alone or with a strain, whose stiffness was taken from the learned potential. So only distortions with this cell's period were tried. The film is a bulk cell with no surfaces, which can stretch and shear out of its plane. Its strain is counted from the stress-free cell's lattice in the same functional, made cubic at its own volume, and is positive in tension. The electrode gives only its lattice, which is relaxed in that functional without spin. The misfit is between the two crystals' lattices, each averaged to its ideal phase's symmetry. Force constants are by central differences: along all 45 directions in PBEsol, and along the soft and polar ones (3 in r²SCAN+rVV10 and 3 in the LDA) in the others, with PBEsol's between the rest. Optical permittivities and Born charges are by perturbation theory, which VASP doesn't have for meta-GGAs. So each permittivity that is labelled r²SCAN+rVV10 has that functional's structure and forces, but PBEsol's optical part and Born charges on that structure. For fields of 1 MV/cm, the atoms are relaxed at fixed strain under the field's forces on their zero-field Born charges, with the symmetry that the field leaves. Gaps are on a finer mesh through Γ. A hybrid's is for the r²SCAN+rVV10 structure, as PBEsol's gap there plus the hybrid's change from it on a coarse mesh. The dielectric-dependent hybrid is PBE0 with its share of exact exchange set to 1 over PBEsol's mean optical permittivity there.", "definitions": "Permittivities are relative and at fixed strain, for one domain with classical ions at 0 K, and have no part from moving walls, hopping defects or carriers. a, b and c are the conventional axes of the ideal rock-salt structure, as this cell deforms them. Where it shears them, values along a, b and c are along the three perpendicular directions that lie nearest to them. A mean is a third of the trace. A numerical range is for every force constant being 0.1 eV/Å² stiffer or softer, and a permittivity is given as over a value where a direction that carries a dipole is too flat to resolve. The permittivity between two fields is the change in electric displacement over the change in field, each applied to the relaxed cell. An axis's soft mode is the lowest transverse vibration that gives at least a tenth of the ions' permittivity along it, or else the one that gives most. Where several give about a tenth, a slight change in the forces can change which that is. Even with no strain, a film's plane can split equal vibrations, and so their share. A negative frequency is an imaginary one. A polar distortion is one that allows a polarisation which the ions on their ideal sites wouldn't, and may be only a dopant's off-centring. Shifts are from the nearest ideal sites, less the anions' mean shift. Their polarisation has no part from the electrons, and includes that of the atoms that move around a dopant or vacancy, which isn't ferroelectricity. Space groups hold within 0.012 Å, and coordinations are Hoppe's effective ones. A cell's framework is the bonds of the cations on Mg's sites, up to 1.3 times each one's mean length. The cell counts as its phase while it keeps most of the ideal framework's bonds, gains few others, and keeps roughly its shape, so it may be tilted, distorted, or rebuilt around a dopant.", "known_errors": ["Against measurements, where the first method is judged by marks that were set beforehand. In these checks alone, a cell with any polar distortion counts as having a 1/ε of 0, since none of the measured crystals is ferroelectric.", "1/ε of rock-salt oxides at room temperature, in r²SCAN+rVV10, PBEsol and the LDA: 4 values are off by a mean 20%, 32% and 29%, or with signs −18%, −32% and −27% (mark 20%). That passes.", "1/ε between undoped oxides or their axes, in r²SCAN+rVV10, PBEsol and the LDA: 20 changes are off by 23%, 24% and 26% of their mean size (mark 50%); the sign is right in 20, 20 and 20 of 20 (mark 80%). That passes. Scored again afterwards, with each polar cell's own permittivity: 20 changes are off by 24%, 26% and 26% of their mean size; the sign is right in 20, 19 and 20 of 20.", "Anatase's soft mode under strain, with no measurement on strained rutile, in r²SCAN+rVV10, PBEsol and the LDA: 3 changes are off by 113%, 121% and 62% of their mean size (mark 50%); the sign is right in 3, 3 and 3 of 3 (mark 100%). That misses.", "The permittivity in a field has no check against measurements for such oxides.", "Undoped oxides' soft modes at room temperature, in r²SCAN+rVV10, PBEsol and the LDA: 11 values are off by a mean 17%, 27% and 15%, or with signs −14%, −27% and −9% (mark 15%). That misses.", "Lattice constants from rutile to RuO₂, IrO₂ and SnO₂, in r²SCAN+rVV10, PBEsol and the LDA: 6 changes are off by 10%, 17% and 16% of their mean size (mark 20%); the sign is right in 6, 6 and 6 of 6 (mark 100%). That passes.", "Undoped oxides' lattice constants at room temperature, in r²SCAN+rVV10, PBEsol and the LDA: 12 values are off by a mean 0.2%, 0.3% and 1.2%, or with signs −0.2%, −0.3% and −1.2% (mark 0.5%). That passes.", "Undoped oxides' optical permittivity, which for the first method is PBEsol's on its structure, in r²SCAN+rVV10, PBEsol and the LDA: 7 values are off by a mean 15%, 16% and 15%, or with signs 15%, 16% and 15% (mark 10%). That misses.", "Undoped oxides' gaps, mostly optical ones, in HSE06, the dielectric-dependent hybrid, r²SCAN+rVV10, PBEsol and the LDA: 18 values are off by a mean 8%, 6%, 29%, 42% and 40%, or with signs −2.6%, 3.0%, −29%, −42% and −40% (mark 10%); 11 changes are off by 38%, 20%, 38%, 48% and 43% of their mean size (mark 50%); the sign is right in 10, 11, 10, 9 and 10 of 11 (mark 80%). That passes.", "Measured films of about Mg₁₃Be₃O₁₆ have a permittivity of 18 (Lee and others), nearly twice MgO's, which this method misses: r²SCAN+rVV10 gives about 9.6, against MgO's 9.5.", "A finer k-mesh moved a soft mode's force constant by up to 0.1 eV/Å² in rutile, anatase and SrTiO₃, which is about 3% of a permittivity of 100, and 30% of one of 1,000. Equivalent axes can differ by as much. Four cases were repeated whole on finer meshes, which moved their gaps by under 1%.", "In the first 63 repeats in Quantum ESPRESSO, with other potentials, PBEsol's 1/ε differed by a median 3%. Soft crystals differed more: KTaO₃'s permittivity was about 330 here and 2,500 there, and BaO's 109 and 75.", "The learned potential slightly favours polar forms. Of the first 135 cells that were searched again from another seed, two ended lower, by 1 and 4 meV per formula unit. "], "static_permittivity_normal_to_the_film": {"r²SCAN+rVV10": 8.75, "PBEsol": 10.3, "LDA": 9.17}, "static_permittivity_along_a_b_c": {"r²SCAN+rVV10": [10.4, 10.4, 8.75], "PBEsol": [9.92, 9.92, 10.3], "LDA": [9.71, 9.71, 9.17]}, "mean_static_permittivity": {"r²SCAN+rVV10": 9.85, "PBEsol": 10.0, "LDA": 9.53}, "optical_permittivity_along_a_b_c": {"PBEsol on the r²SCAN+rVV10 structure": [3.18, 3.18, 3.15], "PBEsol": [3.17, 3.17, 3.18], "LDA": [3.11, 3.11, 3.1]}, "normal to the film": {"static_permittivity's_numerical_range": {"r²SCAN+rVV10": [8.71, 8.79], "PBEsol": [10.2, 10.3], "LDA": [9.12, 9.22]}, "permittivity_between_fields_of_±1_MV_per_cm": {"r²SCAN+rVV10": 8.72, "PBEsol": 10.2, "LDA": 9.17}, "polarisation_gained_in_each_field_uC_per_cm2": {"r²SCAN+rVV10": [0.68, 0.68], "PBEsol": [0.82, 0.82], "LDA": [0.72, 0.72]}, "energy_stored_in_each_field_J_per_cm3": {"r²SCAN+rVV10": [0.34, 0.34], "PBEsol": [0.41, 0.41], "LDA": [0.36, 0.36]}}, "soft_mode_along_a_b_c_per_cm": {"r²SCAN+rVV10": [384, 384, 433], "PBEsol": [396, 396, 387], "LDA": [405, 405, 421]}, "its_share_of_the_ions'_permittivity": {"r²SCAN+rVV10": [1.0, 1.0, 1.0], "PBEsol": [1.0, 1.0, 1.0], "LDA": [1.0, 1.0, 1.0]}, "the_cell's_lowest_and_highest_optical_vibration_per_cm": {"PBEsol": [273, 561]}, "gap_eV": {"r²SCAN+rVV10": 5.61, "PBEsol": 4.66, "LDA": 5.0, "HSE06": 6.51, "dielectric-dependent hybrid": 7.94}, "dielectric-dependent_hybrid's_share_of_exact_exchange": 0.316, "space_group": {"r²SCAN+rVV10": "I4/mmm", "PBEsol": "Fm-3m", "LDA": "I4/mmm"}, "a_b_c_A": {"r²SCAN+rVV10": [4.224, 4.224, 4.166], "PBEsol": [4.204, 4.204, 4.215], "LDA": [4.174, 4.174, 4.155]}, "angles_deg": {"r²SCAN+rVV10": [90.0, 90.0, 90.0], "PBEsol": [90.0, 90.0, 90.0], "LDA": [90.0, 90.0, 90.0]}, "volume_per_formula_unit_A3": {"r²SCAN+rVV10": 18.58, "PBEsol": 18.62, "LDA": 18.09}, "mean_polar_shift_of_Mg_along_a_b_c_A": {"r²SCAN+rVV10": [0.0, 0.0, 0.0], "PBEsol": [0.0, 0.0, 0.0], "LDA": [0.0, 0.0, 0.0]}, "as_a_film": {"normal_along_a_b_c": [0.0, 0.0, 1.0], "electrode's_a_A": {"r²SCAN+rVV10": [4.224], "PBEsol": [4.204], "LDA": [4.174]}, "strain_of_a_that_sets_the_plane_percent": {"r²SCAN+rVV10": [0.89], "PBEsol": [-0.16], "LDA": [0.29]}, "mean_stress_in_the_plane_GPa": {"r²SCAN+rVV10": 3.1, "PBEsol": -0.6, "LDA": 1.1}, "energy_over_the_stress-free_cell_meV_per_formula_unit": {"r²SCAN+rVV10": 3.1, "PBEsol": 0.1, "LDA": 0.3}}, "what_explains_them_in_r²SCAN+rVV10": {"by_element": {"Mg": {"mean_bond_A": 2.102, "shortest_bond_A": 2.083, "coordination": 6.0, "largest_shift_A": 0.0, "mean_PBEsol_born_charge_along_a_b_c_e": [1.97, 1.97, 1.96]}, "O": {"largest_shift_A": 0.0, "mean_PBEsol_born_charge_along_a_b_c_e": [-1.97, -1.97, -1.96]}}, "framework's_bonds": {"ideal": 48, "lost": 0, "new": 0}, "valence_edge": {"over_the_mean_potential_at_the_oxygen_cores_eV": 121.33, "elements'_shares": {"O": 0.98}}, "conduction_edge": {"over_the_mean_potential_at_the_oxygen_cores_eV": 126.93, "elements'_shares": {"O": 0.51, "Mg": 0.49}}}, "changes": {"from": "rock-salt MgO, as a (001) film at 0% biaxial strain", "1000 over the static permittivity normal to the film": {"r²SCAN+rVV10": 8.4, "PBEsol": -1.5, "LDA": 2.8, "methods_agree_on_the_sign": "no"}, "1000 over the mean static permittivity": {"r²SCAN+rVV10": -4.3, "PBEsol": 0.7, "LDA": -1.3, "methods_agree_on_the_sign": "too close to tell"}, "the permittivity between fields of ±1 MV/cm normal to the film": {"r²SCAN+rVV10": -0.69, "PBEsol": 0.1, "LDA": -0.26, "methods_agree_on_the_sign": "too close to tell"}, "the gap, in eV": {"r²SCAN+rVV10": -0.14, "PBEsol": 0.01, "LDA": -0.05, "HSE06": -0.15, "dielectric-dependent hybrid": -0.17, "methods_agree_on_the_sign": "too close to tell"}}, "r²SCAN+rVV10_structure": {"cell_A": [[4.224, 0.0, 4.166], [0.0, 4.224, 4.166], [0.0, -4.224, 4.166]], "fractional_positions": {"Mg": "0.0000 0.0000 0.5000; 0.0000 0.0000 0.0000; 0.0000 0.5000 0.0000; 0.5000 0.0000 0.0000; 0.5000 0.0000 0.5000; 0.0000 0.5000 0.5000; 0.5000 0.5000 0.0000; 0.5000 0.5000 0.5000", "O": "0.0000 0.2500 0.2500; 0.5000 0.2500 0.7500; 0.0000 0.2500 0.7500; 0.5000 0.7500 0.2500; 0.0000 0.7500 0.7500; 0.5000 0.2500 0.2500; 0.0000 0.7500 0.2500; 0.5000 0.7500 0.7500"}}, "notes_on_the_results": {"doubts": ["The functionals end in different space groups, which adds to their differences."]}, "run_times": ["a search with the learned potential PET-MAD, 3 runs (8 to 16 atoms): 23 to 31 s each on 16 vCPUs (AMD EPYC).", "PBEsol relaxation in VASP, 5 runs (8 to 16 atoms): 27 to 242 s each on 16 vCPUs (AMD EPYC, Intel Xeon).", "PBEsol forces on displaced atoms in VASP, 2 runs (16 atoms): 86 to 155 s each on 16 vCPUs (AMD EPYC).", "r²SCAN+rVV10 relaxation in VASP, 3 runs (8 to 16 atoms): 439 to 572 s each on 16 vCPUs (AMD EPYC).", "PBEsol permittivity and Born charges by perturbation theory in VASP, 3 runs (16 atoms): 111 to 153 s each on 16 vCPUs (AMD EPYC, Intel Xeon).", "r²SCAN+rVV10 forces on displaced atoms in VASP, 3 runs (16 atoms): 177 to 383 s each on 16 vCPUs (AMD EPYC).", "r²SCAN+rVV10 relaxation under constant forces in VASP (16 atoms): 247 s on 16 vCPUs (Intel Xeon).", "r²SCAN+rVV10 levels on a fine mesh in VASP (16 atoms): 125 s on 16 vCPUs (AMD EPYC).", "PBEsol relaxation under constant forces in VASP (16 atoms): 52 s on 16 vCPUs (AMD EPYC).", "PBEsol levels on a fine mesh in VASP, 3 runs (16 atoms): 34 to 62 s each on 16 vCPUs (AMD EPYC, Intel Xeon).", "LDA relaxation in VASP, 3 runs (8 to 16 atoms): 36 to 211 s each on 16 vCPUs (AMD EPYC, Intel Xeon).", "LDA forces on displaced atoms in VASP, 2 runs (16 atoms): 42 to 87 s each on 16 vCPUs (AMD EPYC).", "LDA permittivity and Born charges by perturbation theory in VASP (16 atoms): 136 s on 16 vCPUs (AMD EPYC).", "LDA relaxation under constant forces in VASP (16 atoms): 46 s on 16 vCPUs (AMD EPYC).", "LDA levels on a fine mesh in VASP (16 atoms): 54 s on 16 vCPUs (AMD EPYC).", "HSE06 single point in VASP, 2 runs (16 atoms): 124 to 140 s each on 32 vCPUs (AMD EPYC).", "dielectric-dependent hybrid single point in VASP (16 atoms): 120 s on 32 vCPUs (AMD EPYC)."]}